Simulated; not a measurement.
{"molecule": "InF2(OH)", "what": "The cross section and rate for the ionisation of difluoro(hydroxo)indium by electrons, with its polarisability, in the gas", "formula": "HF2InO", "ligands": {"OH": "hydroxo"}, "about": "Each species is calculated as one molecule in vacuum, in its lowest form found. Molecules are chosen to fill series, and some have never been made.", "series": ["The ions of MF2(OH), in the gas", "The ions of In(OH)X2, in the gas", "The ions of InF2X, in the gas", "The ions of InFₙ(OH), in the gas", "The ions of InF₃₋ₙ(OH)ₙ, in the gas"], "method": {"structure": "The lowest form found of the neutral, a singlet, from starts that the learned potential OrbMol-v2 proposed. It was relaxed in ωB97X-D3(BJ), in PySCF.", "cross_section": "The binary-encounter-Bethe (BEB) model of Kim and Rudd (Phys. Rev. A 50, 3954), a formula with no fitted constant, on the binding and kinetic energies of Hartree–Fock orbitals from PySCF 2.15.1. Those are in def2-TZVP. The level with the largest share (100%) of the orbital that ωB97X-D3(BJ)'s ion lacks is moved to ωB97M-V's vertical ionisation energy, as is any that lies above that, and the others keep Hartree–Fock's energies, which are often too deep. The rates depend strongly on those levels, so they're rougher than the peak. It's the total over all the ions that a collision gives, but leaves out excitation followed by autoionisation. Orbitals of like energies are listed together. Atoms beyond Ne have that basis uncontracted, and SBKJC core potentials, after Huo and Kim (Chem. Phys. Lett. 319, 576). Ionisation from those cores is left out.", "on_G₀W₀'s_levels": "The same sum, on ωB97X-D3(BJ)'s orbitals in that basis, with their binding energies from PySCF's G₀W₀ (density-fitted, by analytic continuation), and with no level moved. Each estimates a band of the photoelectron spectrum, without spin–orbit coupling, though beyond about 20 eV a real band often breaks up into satellites. Levels that DFT puts deeper than 40 eV only keep DFT's energies, and are marked so. A level's make-up is Löwdin's, in the free atoms' orbitals.", "dipole_and_polarisability": "ωB97M-V without its VV10 term, in PySCF, with all electrons in x2c-TZVPPall and diffuse functions. The polarisability is the electronic part alone, from the dipole in small static fields."}, "checks_against_measurements": ["On 13 measured peak cross sections of main-group molecules (etchants, CO2 and halides of Si, Ga, Ge and Sn), BEB on Hartree–Fock's levels is off by a mean of 1.54 Å² (20.6%), and it misses the limits that were set beforehand (20% in values, 50% in their differences, and 85% of those with the right sign). Its mean signed error is -9.8%, and its largest is 3.71 Å². Its differences between related molecules are 38% off, and 10 of the 11 that are clearly not zero have the right sign. On those 13, BEB on G₀W₀'s levels is off by 22.7%, and misses the limits too. On 7 more (alcohols, oxides of nitrogen and C2H2), which are too few to judge, the two are off by 12.5% and 20.6%, or 16.1% and 19.5% with a rough value for SiMe4.", "The rates, and the cross sections away from the peak, aren't checked.", "On 240 measured photoelectron bands up to 20 eV, of 50 small closed-shell molecules with no metal (matched in order), G₀W₀ is off by a mean of 0.24 eV (1.6%) and at most 1.0 eV, which passes the limit of 3% that was set beforehand. On 58 measured first bands of closed shells, many with heavy atoms, G₀W₀ is off by a mean of 0.15 eV (1.3%) and at most 0.5 eV, which passes the limit of 3% that was set beforehand. Radicals' aren't checked.", "On 16 measured polarisabilities (of hydrides, halides, three metallocenes and OsO4), ωB97M-V is off by a mean of 0.31 Å³ (3.6%), which passes the limit of 6% that was set beforehand, as do its trends. It had no case like this one, so this counts as unchecked."], "vertical_ionisation_energy_eV": {"ωB97M-V": 12.31, "PBE0-D3(BJ)": 12.16, "r²SCAN-D4": 11.9, "B2GP-PLYP-D3(BJ)": 12.35, "CCSD(T)": 12.4}, "Hartree–Fock_orbitals_[binding_eV,kinetic_eV,electrons]": [[14.0, 59.7, 2, "moved to the ionisation energy"], [14.2, 65.5, 2], [15.9, 86.8, 2], [16.4, 81.5, 6], [16.6, 79.4, 2], [17.5, 70.4, 2], [18.5, 55.8, 2], [29.7, 122.0, 10], [36.2, 73.3, 2], [41.3, 104.0, 4], [99.1, 89.5, 6], [146.3, 59.6, 2], [559.8, 794.5, 2], [714.1, 1013.5, 4]], "BEB_cross_section_Å²": {"15 eV": 0.179, "20 eV": 1.13, "30 eV": 3.12, "50 eV": 5.52, "70 eV": 6.57, "100 eV": 7.07, "200 eV": 6.56, "500 eV": 4.41, "1000 eV": 2.83}, "its_peak": {"eV": 114, "Å²": 7.11}, "BEB_rate_coefficient_for_Maxwellian_electrons_m³_per_s": {"kT = 2 eV": {"value": 3e-17, "with_the_methods'_highest_and_lowest_ionisation_energies": [2.9e-17, 3.6e-17]}, "kT = 3 eV": {"value": 4.1e-16, "with_the_methods'_highest_and_lowest_ionisation_energies": [4.1e-16, 4.5e-16]}, "kT = 5 eV": {"value": 4.1e-15, "with_the_methods'_highest_and_lowest_ionisation_energies": [4.1e-15, 4.3e-15]}, "kT = 10 eV": {"value": 3e-14, "with_the_methods'_highest_and_lowest_ionisation_energies": [3e-14, 3.1e-14]}}, "on_G₀W₀'s_levels": {"G₀W₀_levels_[binding_eV,kinetic_eV,electrons,make-up]": [[12.5, 61.7, 2, "93% O 2p"], [12.8, 73.1, 2, "64% O 2p, 29% F 2p"], [14.1, 86.7, 4, "98% F 2p"], [14.4, 79.3, 4, "86% F 2p"], [14.7, 79.5, 2, "86% F 2p"], [15.8, 69.8, 2, "60% F 2p"], [17.2, 54.9, 2, "54% O 2p"], [26.1, 119.6, 4, "92% In 4d"], [26.6, 121.0, 6, "98% In 4d"], [31.3, 74.1, 2, "71% O 2s"], [35.4, 104.7, 4, "90% F 2s"], [86.7, 89.8, 6, "100% In 4p", "DFT's"], [129.7, 60.4, 2, "100% In 4s", "DFT's"], [523.5, 793.9, 2, "100% O 1s", "DFT's"], [672.7, 1012.9, 4, "100% F 1s", "DFT's"]], "BEB_cross_section_Å²": {"15 eV": 0.324, "20 eV": 1.74, "30 eV": 4.06, "50 eV": 6.76, "70 eV": 7.86, "100 eV": 8.33, "200 eV": 7.6, "500 eV": 5.04, "1000 eV": 3.22}, "its_peak": {"eV": 109, "Å²": 8.35}, "BEB_rate_coefficient_for_Maxwellian_electrons_m³_per_s": {"kT = 2 eV": 5e-17, "kT = 3 eV": 6.4e-16, "kT = 5 eV": 5.9e-15, "kT = 10 eV": 4e-14}, "agreement": "Its first level, at 12.48 eV, is 1% above ωB97M-V's vertical ionisation energy. Its peak is 17% above that on Hartree–Fock's levels, and its rate at kT = 3 eV is 56% above theirs."}, "in_ωB97M-V": {"dipole_moment_D": 2.12, "mean_polarisability_Å³": 5.3}, "atoms_in_ωB97X-D3(BJ)_Å": "In 0.000 0.000 0.000; F 0.703 -1.721 -0.500; F 0.932 1.531 -0.733; O -1.550 0.218 1.168; H -1.767 1.143 1.315", "run_times": ["ωB97X-D3(BJ) relaxations of a neutral species, with its vibrations, and its single points in four functionals and with spin–orbit coupling, and its ions at that structure, its Hartree–Fock orbitals and its dipole in small fields, in PySCF (5 atoms): 260 s on 4 vCPUs (AMD EPYC).", "ωB97X-D3(BJ) single points of a neutral and its cation, with the neutral's Hartree–Fock orbitals and G0W0 levels, in PySCF (5 atoms): 25 s on 4 vCPUs (Intel Xeon)."]}